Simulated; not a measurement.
{"formula": "Fe4Al3", "space_group": "I4/mmm", "property": "electric field gradients and quadrupole couplings", "method": {"name": "r²SCAN", "program": "dft", "known_error": "In our tests on 74 crystals, none a known magnet or with a U, 83 quadrupole couplings lay typically 10% from the measured ones, but small ones can be far off, and in four salts with nearly degenerate d orbitals Fe's Mössbauer splittings were mostly 1.6 to 3 times too large."}, "notes": ["The gradients are for atoms at rest. Vzz is the tensor's principal value of largest size. A coupling is the size of eQVzz/h, for the isotope's tabulated quadrupole moment Q (Stone, IAEA, INDC(NDS)-0833, 2021). A site's number counts its element's sites in the structure's order.", "The gradients are those of the magnetic state, whose order, uneven filling of the orbitals or slight distortion can give a site a gradient or an asymmetry that the structure's symmetry forbids. Where it makes a site's atoms differ, the largest is given. An NQR line leaves out the hyperfine field of that order, which would split it.", "The remaining notes are on the crystal's structure and ground state.", "r²SCAN puts the magnetic metals Cr, Fe and Co too low in energy beside many of their compounds, so one that has been made can seem unstable, most of all where that element is among its competing phases.", "r²SCAN can give a metal moments that are too large, or that the real one lacks, and can choose the wrong order."], "caution": "Some of these results are doubtful; see the notes after them.", "values": {"sites": {"Fe1": {"Vzz_1e21_V_per_m2": 1.41, "asymmetry": 0.0}, "Fe2": {"Vzz_1e21_V_per_m2": -0.39, "asymmetry": 0.0}, "Al1": {"Vzz_1e21_V_per_m2": -1.34, "asymmetry": 0.0, "Vzz_axis": "along c (towards a neighbouring Fe)", "isotope": "27Al", "quadrupole_coupling_size_MHz": 4.75, "highest_NQR_line_MHz": 1.43}, "Al2": {"Vzz_1e21_V_per_m2": -1.16, "asymmetry": 0.0, "Vzz_axis": "along c (towards a neighbouring Fe)", "isotope": "27Al", "quadrupole_coupling_size_MHz": 4.1, "highest_NQR_line_MHz": 1.23}}}, "structure": {"cell": {"a": 3.05, "c": 19.151}, "sites": [["Fe", "4e", 0, 0, 0.1385], ["Fe", "4e", 0, 0, 0.4268], ["Al", "2a", 0, 0, 0], ["Al", "4e", 0, 0, 0.2931]], "relaxed_in": "r²SCAN", "starting_structure": "a calculated one from the Alexandria database"}, "ground_state": {"method": "r²SCAN", "program": "dft", "energy_above_hull_meV_per_atom": 38, "magnetic_order": "antiferromagnetic"}, "notes_on_the_results": {"notes": ["By Löwdin's projections, Al1's p orbital along the axis of Vzz holds 0.98 electrons, and the two across it 0.85 each on average; Al2's p orbital along the axis of Vzz holds 0.89 electrons, and the two across it 0.77 each on average. These counts move charge from anions to cations, so they compare only between sites with like neighbours, and to about 0.03 electron. In our tests an imbalance of under 0.2 electron followed the gradient poorly.", "At Fe1 and Fe2, a coarser mesh of k-points may change the gradient by up to a quarter, or by 0.04 × 10²¹ V/m² where it is small."]}, "run_times": {"this_property": ["r²SCAN single point with electric field gradients, 2 runs (14 atoms, spin-polarised): 14 s (512 k-points) and 18 s (1,024 k-points) on 16 vCPUs (AMD EPYC).", "r²SCAN single point (14 atoms, 512 k-points, spin-polarised): 16 s on 16 vCPUs (AMD EPYC).", "Together these used 13 vCPU-minutes."]}}